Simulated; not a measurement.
{"formula": "NaAmPO4", "space_group": "P3m1", "property": "refractive index and optical absorption", "method": {"name": "r²SCAN by independent particles, moved to HSE06's gap, without excitons, local fields, phonons or spin–orbit coupling", "program": "dft", "known_error": "In our test on PbTe, whose gap spin–orbit coupling nearly closes, this method falsely made it a solar cell of 28% efficiency."}, "notes": ["Spin–orbit coupling, which is left out, may change the gap and this spectrum.", "The onsets share the error of HSE06's gap. We have no test on such magnets, and in our tests on four magnetic dioxides of actinides HSE06 missed the measured gap by 0.3 eV on average.", "The remaining notes are on the crystal's structure and ground state.", "Nearly all the compounds of Am from which the hull is built are copies of like elements' compounds, so a missing competing phase is likelier than usual.", "A partly filled 5f shell has several states in r²SCAN, and a calculation can end in one that is up to 0.1 eV per atom above the lowest, with another gap and another ranking of the magnetic orders. In our tests against measurement, r²SCAN bound trivalent americium too weakly, by about 0.8 eV for each Am atom, and tetravalent by 0.4. So it can make americium divalent where it really isn't.", "The ground state's moments on americium are the spins alone, without the orbital moments that spin–orbit coupling brings. In trivalent americium, the usual kind, the orbital moment cancels the spin, so americium may really have no moment.", "r²SCAN puts the filled 5f levels of americium too high and the empty ones too low, so the real gap may be much wider than r²SCAN's, as it was by 1.5 to 2 eV in our tests of three dioxides.", "With spin–orbit coupling a gap in r²SCAN is usually too narrow, so it needn't be nearer the real one than the gap without.", "r²SCAN can choose the wrong magnetic order, or give one to a crystal that really has none."], "caution": "Some of these results are doubtful; see the notes after them.", "values": {"refractive_index_at_long_wavelengths": 1.83, "electronic_permittivity": 3.34, "refractive_index_at_589_nm": 1.89, "refractive_index_at_589_nm_by_polarisation": {"across c": 1.88, "along c": 1.91}, "birefringence_at_long_wavelengths": 0.031, "birefringence_at_589_nm": 0.029, "abbe_number": null, "onset_of_direct_absorption_at_1_per_μm_eV": 3.3, "onset_above_band_gap_eV": 1.62, "onset_of_direct_absorption_at_10_per_μm_eV": 3.75, "direct_absorption_at_589_nm_per_μm": 0.41, "efficiency_of_an_ideal_solar_cell_0.5_μm_thick_by_direct_absorption_percent": 8.4}, "structure": {"cell": {"a": 5.487, "c": 6.984}, "sites": [["Na", "1a", 0, 0, 0], ["Na", "1b", "1/3", "2/3", 0.1726], ["Am", "1a", 0, 0, 0.4849], ["Am", "1c", "2/3", "1/3", 0.8484], ["P", "1b", "1/3", "2/3", 0.7045], ["P", "1c", "2/3", "1/3", 0.2834], ["O", "1b", "1/3", "2/3", 0.4875], ["O", "1c", "2/3", "1/3", 0.5025], ["O", "3d", 0.1813, 0.8187, 0.786], ["O", "3d", 0.8179, 0.1821, 0.2024]], "relaxed_in": "r²SCAN", "starting_structure": "a guess, made by putting other elements into another crystal's structure, with its cell estimated from like compounds, by learned potentials and a fit to DFT's volumes"}, "ground_state": {"method": "r²SCAN", "program": "dft", "energy_above_hull_meV_per_atom": 50, "magnetic_order": "ferromagnetic"}, "notes_on_the_results": {"notes": ["Spin–orbit coupling takes much of r²SCAN's gap, so this spectrum, which lacks it, may be far from the real one.", "Every transition is moved up by 1.42 eV, which makes the least direct gap 1.69 eV, as in HSE06. That is also its band gap, to within 0.02 eV.", "The transition across r²SCAN's least direct gap, at Γ, is forbidden or nearly so: its Kane energy 2|p|²/m is under 0.01 eV. No transition at that point up to 3.0 eV higher has a mean Kane energy of 1 eV.", "Direct absorption that is under 1 per μm, but can still matter in a thick piece, begins at the least direct gap of 1.69 eV.", "The polarisations' onsets lie close together: their spread, from where one reaches 1 per μm to where all do, is 0.01 eV.", "Up to 9 eV, the mean ε₂, smoothed by 0.1 eV, has a peak of 2.2 at 4.2 eV.", "Light of 589 nm lies above the direct gap, so the index there is the real part of a complex one, which we haven't tested and which can change fast with the wavelength. The mean index rises by 0.0268 from 656 to 486 nm, for an Abbe number of 33.1, which doesn't count, since the crystal absorbs at or near those wavelengths.", "Sunlight (AM1.5G) offers 23.0 mA/cm² above the band gap of 1.68 eV, of which a film 500 nm thick on a mirror, with no reflection at its front, absorbs 6.7. With only the radiative loss of a perfect absorber with that gap, a film's efficiency would be 8.4%. That is as uncertain as the absorption near the edge.", "The shift exceeds the gap that it corrects, so the strength of the absorption near the edge is uncertain. Where that absorption is strong, the index is uncertain too, even at long wavelengths. In a magnet one shift for all transitions is crude, and those within an ion's own shell, which colour many such crystals, are missing. With Am, spin–orbit coupling could lower the edge by anything from almost nothing to about 1.2 eV, and no value from this spectrum is corrected for that. If p, d or f levels of Am form a band edge, spin–orbit coupling mixes them, which can brighten a weak or forbidden transition, though not one that parity forbids. r²SCAN misplaces the f levels of Am, so the transitions from or to them are unreliable."]}, "run_times": {"this_property": ["HSE06 single point with band energies (14 atoms, 36 k-points, bands at 3 k-points, spin-polarised): 48 s on 16 vCPUs (AMD EPYC).", "PBEsol+U single point (14 atoms, 18 k-points, spin-polarised): 5 s on 4 vCPUs (AMD EPYC).", "HSE06 single point (14 atoms, 36 k-points, spin-polarised): 38 s on 16 vCPUs (Intel Xeon).", "r²SCAN single point with independent-particle optics, 2 runs (14 atoms, 288 k-points, spin-polarised): 57 s (1 k-point for the optics, 41 empty bands) and 2.6 min (65 empty bands, k·p interpolation between the k-points) on 16 vCPUs (Intel Xeon).", "Together these used 81 vCPU-minutes."]}}